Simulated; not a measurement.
{"material": "ZrGa₂ on c-BN(001)", "family": "contacts to nitride semiconductors", "design": {"semiconductor": "c-BN", "face": "(001)", "contact": "ZrGa2"}, "name": "ZrGa₂ on c-BN(001)", "semiconductor": "c-BN", "semiconductor_face": "(001)", "contact": "ZrGa2", "contact_structure": "relaxed from COD 1522709", "contact_space_group": "Cmmm", "spin": "none, so any magnetic order is left out", "terminating_element": null, "segregated_element": null, "method": "Periodic cells of alternating semiconductor and contact, each with two interfaces and its own orientation of the contact, which takes the strain. The learned potential PET-MAD chose each cell's endings and arrangement. Our DFT code then relaxed all but the semiconductor's middle in r²SCAN (PAW, 480 eV). A barrier joins r²SCAN's Fermi level to the bulk's HSE06 band edges through the electrostatic potential in that middle, with spin–orbit coupling in the valence edge. It and the interface energy are means of the cell's two interfaces. The interface energy is against the bulk semiconductor and the strained contact, whose strain energy is the learned potential's, at the chemical potentials given, which are in the middle of any range that is left free, and against the pure element for any added atoms. That with no reservoir has each cell at the potentials that favour it least, of those that the two crystals allow. A relaxation has settled once its forces are under 0.12 eV/Å and the next step promises under 0.03 eV, or once they are under 0.35 eV/Å and two steps have gained under 0.03 eV.", "check_against_measurements": {"summary": "This method failed its comparison with measurements on such contacts. Against published electron barriers of 13 contacts on GaN and AlN, it was 1.16 eV off (root mean square), though studies of n-type and p-type layers differ by more than that among themselves. Within one study, the difference between two contacts was 1.00 eV off, which is worse than the 0.42 eV of predicting none. AlGaN₂, BN, most compounds and interface energies are unchecked. That comparison came before the search was made to favour stoichiometric faces, and a rerun of most of its cases was still worse than predicting none. The calculated gaps of GaN and AlN are 3.15 and 5.61 eV, against a measured 3.43 (Liu et al., MRS Proceedings) and 6.02 (Physical Review B 82, 075208, 2010). So these values are this method's, and aren't known to be a real contact's.", "properties": {}}, "notes": ["with one cell, the barrier is that of the arrangement found, and another search could give a different one", "every interface is clean and at 0 K; the search lets the outer 3 to 4 Å of each crystal mix, which for a reactive metal can take up most or all of the contact, as that may be only 11 Å thick", "the search is short and can miss the lowest arrangement, and the barriers have no image lowering or band bending", "the k-mesh is shifted to leave out the zone's centre, so states at a band's very edge aren't sampled; a negative barrier means that the Fermi level lies in the band, and its size is rough", "VASP supplied the band edges' small steps from the k-mesh to the true extrema, and the spin–orbit shift", "in choosing the cells, any more or less N than a stoichiometric face has was priced at whichever end of the semiconductor's range of chemical potentials favours it least"], "electron_barrier_eV": 3.13, "hole_barrier_eV": 2.65, "hse06_band_gap_eV": 5.78, "interface_energy_J_per_m2": 3.49, "interface_energy_with_no_reservoir_J_per_m2": 4.27, "values_are": "means over the cells", "cells_without_a_result": 0, "barrier_standard_error_eV": 0.27, "barrier_standard_error_is": "from the 0.27 eV by which such a contact's cells usually scatter", "chemical_potentials_against_the_elements_eV": {"B": -1.32, "N": -1.32, "Zr": -0.93, "Ga": -0.46}, "cells": [{"contact_face": "(010)", "contact_strains_percent": [1.4, -2.1], "area_angstrom2": 32.6, "formula": "B45Ga20N46Zr12", "electron_barrier_eV": 3.13, "hole_barrier_eV": 2.65, "interface_energy_J_per_m2": 3.49, "rough_electron_barriers_at_the_semiconductors_upper_and_lower_faces_from_the_field_in_its_middle_eV": [2.99, 3.28], "k_mesh": [6, 6, 1], "largest_force_eV_per_angstrom": 0.332, "relaxation_settled": true, "thickest_mixed_layer_angstrom": 0.0, "contact_atoms": 32, "contact_atoms_over_3.6_angstrom_from_the_semiconductors": 24, "structure_from_the_learned_potential": {"lattice_angstrom": [[2.555, 5.11, 0.0], [-5.11, 2.555, 0.0], [-0.727, -1.763, 34.696]], "species": ["Zr", "Ga", "Ga", "Zr", "Ga", "Zr", "Zr", "Ga", "N", "N", "N", "B", "B", "B", "B", "B", "N", "N", "N", "N", "N", "B", "B", "B", "B", "B", "N", "N", "N", "N", "N", "B", "B", "B", "B", "B", "N", "N", "N", "N", "N", "B", "B", "B", "B", "B", "N", "N", "N", "N", "N", "B", "B", "B", "B", "B", "N", "N", "N", "N", "N", "B", "B", "B", "B", "B", "N", "N", "N", "N", "N", "B", "B", "B", "B", "B", "N", "N", "N", "N", "N", "B", "B", "B", "B", "B", "N", "N", "N", "N", "N", "B", "B", "B", "B", "B", "N", "N", "N", "Ga", "Zr", "Zr", "Ga", "Zr", "Ga", "Zr", "Ga", "Ga", "Ga", "Ga", "Ga", "Zr", "Zr", "Ga", "Ga", "Ga", "Ga", "Zr", "Zr", "Ga", "Ga", "Ga", "Ga"], "cartesian_positions_angstrom": [[-0.274, 1.776, -12.11], [-2.808, 2.996, -11.887], [0.931, 4.366, -11.878], [-1.644, 5.56, -11.89], [-4.593, 2.67, -9.986], [-2.109, 1.356, -9.513], [0.698, 3.176, -9.326], [-1.765, 4.83, -9.068], [-3.76, 2.503, -8.161], [1.32, 5.003, -8.122], [-1.141, 2.659, -8.113], [-2.486, 7.617, -7.289], [-2.517, 2.612, -7.277], [-2.911, 5.113, -7.205], [0.036, 2.56, -7.111], [0.215, 5.099, -7.138], [-2.567, 6.368, -6.333], [-2.54, 1.272, -6.351], [-2.585, 3.845, -6.337], [0.011, 1.251, -6.306], [-0.009, 3.862, -6.274], [-1.275, 6.371, -5.434], [-3.838, 3.808, -5.399], [-1.299, 3.859, -5.408], [-1.268, 1.276, -5.404], [1.285, 3.844, -5.374], [-3.828, 2.539, -4.518], [-1.281, 2.562, -4.525], [-1.282, 5.117, -4.512], [1.274, 2.549, -4.508], [1.283, 5.114, -4.5], [-0.001, 5.115, -3.599], [-2.554, 2.549, -3.612], [-2.558, 5.112, -3.599], [0.007, -0.002, -3.603], [-0.003, 2.557, -3.604], [0.0, 6.387, -2.71], [-2.555, 3.832, -2.71], [-2.555, 6.387, -2.71], [0.0, 1.278, -2.71], [0.0, 3.832, -2.71], [1.278, 3.832, -1.807], [-1.278, 1.278, -1.807], [-1.278, 3.832, -1.807], [-1.278, 6.387, -1.807], [-3.832, 3.832, -1.807], [1.278, 5.11, -0.903], [-1.278, 2.555, -0.903], [-1.278, 5.11, -0.903], [-3.832, 2.555, -0.903], [-3.832, 5.11, -0.903], [-2.555, 5.11, 0.0], [0.0, 0.0, 0.0], [0.0, 2.555, 0.0], [0.0, 5.11, 0.0], [-2.555, 2.555, 0.0], [-2.555, 6.387, 0.903], [0.0, 1.278, 0.903], [0.0, 3.832, 0.903], [0.0, 6.387, 0.903], [-2.555, 3.832, 0.903], [-1.278, 3.832, 1.807], [-1.278, 6.387, 1.807], [-3.832, 3.832, 1.807], [1.278, 3.832, 1.807], [-1.278, 1.278, 1.807], [-1.278, 5.11, 2.71], [-3.832, 2.555, 2.71], [-3.832, 5.11, 2.71], [1.278, 5.11, 2.71], [-1.278, 2.555, 2.71], [-0.007, 2.553, 3.595], [-0.003, 5.119, 3.597], [-2.546, 2.547, 3.61], [-2.551, 5.099, 3.605], [0.001, 0.001, 3.594], [-0.007, 3.844, 4.491], [-2.55, 6.385, 4.504], [-0.008, 1.271, 4.511], [-2.542, 1.273, 4.523], [-2.562, 3.82, 4.526], [1.267, 3.85, 5.366], [-1.277, 3.857, 5.396], [-1.258, 6.375, 5.405], [-3.858, 3.81, 5.403], [-1.262, 1.271, 5.426], [1.246, 2.545, 6.263], [-1.257, 5.125, 6.325], [-1.275, 2.568, 6.332], [-3.846, 2.52, 6.348], [1.298, 5.098, 6.35], [0.009, 2.816, 7.062], [-2.577, 5.158, 7.143], [-2.564, 7.293, 7.225], [-2.601, 2.585, 7.275], [0.054, 5.173, 7.31], [0.083, 3.825, 8.104], [-2.684, 3.946, 8.114], [-2.439, 1.355, 8.162], [-4.621, 3.246, 9.142], [-3.309, 5.776, 9.404], [-1.354, 2.944, 9.491], [-0.63, 5.974, 9.953], [-4.194, 3.204, 11.934], [-1.674, 1.84, 12.075], [-0.391, 4.382, 12.187], [-2.939, 5.75, 12.18], [-2.34, 3.772, 14.098], [1.551, 5.115, 14.076], [0.288, 2.499, 14.132], [-1.03, 6.389, 14.065], [-0.402, 4.463, 16.036], [-4.233, 3.141, 16.07], [-1.673, 1.89, 16.527], [-2.971, 5.712, 16.508], [0.228, 2.529, 18.329], [-1.034, 6.366, 18.338], [-2.318, 3.827, 18.758], [1.516, 5.068, 18.784], [-4.193, 3.167, 20.699], [-0.433, 4.464, 20.719], [-1.648, 1.944, 20.687], [-2.959, 5.698, 20.732]]}, "structure_relaxed_in_r2scan": {"lattice_angstrom": [[2.555, 5.11, 0.0], [-5.11, 2.555, 0.0], [-0.813, -1.616, 34.546]], "species": ["Zr", "Ga", "Ga", "Zr", "Ga", "Zr", "Zr", "Ga", "N", "N", "N", "B", "B", "B", "B", "B", "N", "N", "N", "N", "N", "B", "B", "B", "B", "B", "N", "N", "N", "N", "N", "B", "B", "B", "B", "B", "N", "N", "N", "N", "N", "B", "B", "B", "B", "B", "N", "N", "N", "N", "N", "B", "B", "B", "B", "B", "N", "N", "N", "N", "N", "B", "B", "B", "B", "B", "N", "N", "N", "N", "N", "B", "B", "B", "B", "B", "N", "N", "N", "N", "N", "B", "B", "B", "B", "B", "N", "N", "N", "N", "N", "B", "B", "B", "B", "B", "N", "N", "N", "Ga", "Zr", "Zr", "Ga", "Zr", "Ga", "Zr", "Ga", "Ga", "Ga", "Ga", "Ga", "Zr", "Zr", "Ga", "Ga", "Ga", "Ga", "Zr", "Zr", "Ga", "Ga", "Ga", "Ga"], "cartesian_positions_angstrom": [[-0.221, 1.682, -12.089], [-2.741, 2.878, -11.868], [1.024, 4.238, -11.797], [-1.559, 5.419, -11.847], [-4.566, 2.619, -10.027], [-2.063, 1.315, -9.454], [0.896, 3.017, -9.263], [-1.577, 4.707, -8.903], [-3.764, 2.571, -8.185], [1.338, 4.966, -8.13], [-1.103, 2.697, -8.147], [-2.492, 7.626, -7.304], [-2.542, 2.618, -7.272], [-2.866, 5.113, -7.174], [0.057, 2.567, -7.101], [0.125, 5.088, -7.226], [-2.557, 6.37, -6.33], [-2.539, 1.289, -6.37], [-2.578, 3.846, -6.325], [0.005, 1.258, -6.311], [-0.01, 3.862, -6.276], [-1.274, 6.37, -5.446], [-3.843, 3.816, -5.406], [-1.294, 3.852, -5.415], [-1.275, 1.279, -5.429], [1.278, 3.854, -5.391], [-3.831, 2.543, -4.526], [-1.278, 2.562, -4.522], [-1.282, 5.111, -4.517], [1.276, 2.555, -4.505], [1.277, 5.121, -4.504], [-0.005, 5.114, -3.61], [-2.554, 2.552, -3.621], [-2.556, 5.112, -3.608], [0.006, 0.0, -3.614], [-0.003, 2.556, -3.611], [0.0, 6.387, -2.71], [-2.555, 3.832, -2.71], [-2.555, 6.387, -2.71], [0.0, 1.278, -2.71], [0.0, 3.832, -2.71], [1.278, 3.832, -1.807], [-1.278, 1.278, -1.807], [-1.278, 3.832, -1.807], [-1.278, 6.387, -1.807], [-3.832, 3.832, -1.807], [1.278, 5.11, -0.903], [-1.278, 2.555, -0.903], [-1.278, 5.11, -0.903], [-3.832, 2.555, -0.903], [-3.832, 5.11, -0.903], [-2.555, 5.11, 0.0], [0.0, 0.0, 0.0], [0.0, 2.555, 0.0], [0.0, 5.11, 0.0], [-2.555, 2.555, 0.0], [-2.555, 6.387, 0.903], [0.0, 1.278, 0.903], [0.0, 3.832, 0.903], [0.0, 6.387, 0.903], [-2.555, 3.832, 0.903], [-1.278, 3.832, 1.807], [-1.278, 6.387, 1.807], [-3.832, 3.832, 1.807], [1.278, 3.832, 1.807], [-1.278, 1.278, 1.807], [-1.278, 5.11, 2.71], [-3.832, 2.555, 2.71], [-3.832, 5.11, 2.71], [1.278, 5.11, 2.71], [-1.278, 2.555, 2.71], [-0.002, 2.558, 3.606], [0.001, 5.116, 3.608], [-2.549, 2.551, 3.617], [-2.554, 5.103, 3.615], [0.001, -0.004, 3.607], [-0.007, 3.842, 4.501], [-2.554, 6.386, 4.506], [-0.006, 1.274, 4.512], [-2.538, 1.275, 4.523], [-2.56, 3.822, 4.527], [1.27, 3.851, 5.38], [-1.278, 3.865, 5.414], [-1.255, 6.379, 5.416], [-3.855, 3.808, 5.418], [-1.259, 1.265, 5.443], [1.252, 2.545, 6.267], [-1.26, 5.128, 6.332], [-1.275, 2.574, 6.335], [-3.844, 2.52, 6.344], [1.301, 5.096, 6.352], [0.018, 2.809, 7.07], [-2.572, 5.177, 7.143], [-2.552, 7.314, 7.227], [-2.6, 2.591, 7.284], [0.057, 5.172, 7.326], [0.098, 3.831, 8.095], [-2.701, 3.98, 8.137], [-2.437, 1.363, 8.183], [-4.606, 3.3, 9.109], [-3.299, 5.8, 9.375], [-1.329, 2.996, 9.512], [-0.612, 6.011, 9.959], [-4.255, 3.16, 11.961], [-1.704, 1.866, 12.055], [-0.452, 4.375, 12.154], [-2.999, 5.724, 12.12], [-2.364, 3.757, 14.111], [1.496, 5.093, 14.065], [0.243, 2.499, 14.11], [-1.078, 6.355, 14.054], [-0.426, 4.461, 16.02], [-4.261, 3.134, 15.99], [-1.709, 1.9, 16.502], [-2.983, 5.709, 16.507], [0.203, 2.52, 18.185], [-1.064, 6.386, 18.201], [-2.345, 3.856, 18.694], [1.487, 5.062, 18.695], [-4.207, 3.156, 20.602], [-0.469, 4.514, 20.594], [-1.635, 1.972, 20.577], [-3.028, 5.706, 20.642]]}}], "notes_on_the_results": {"notes": ["the search could add or remove atoms at the chemical potentials given, as if from a reservoir, and the interface energy includes what that gained; had the two crystals been their only source, with pure elements left over, the same cells would give 4.27 J/m², or less if those elements reacted in turn"]}, "run_times": ["structure search with the learned potential PET-MAD (123 atoms): 689 s on 16 vCPUs (AMD EPYC).", "r²SCAN relaxation in our DFT code (123 atoms): 134 s on 16 vCPUs (Intel Xeon).", "r²SCAN single point in our DFT code (123 atoms): 517 s on 16 vCPUs (Intel Xeon)."]}